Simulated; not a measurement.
{"material": "amorphous Al₅₃B₃₉P₈ oxide", "family": "silicate glasses and oxynitrides", "design": {"base": "Al", "second": "P", "second_percent": 8, "third": "B", "third_percent": 39, "fourth": null, "fourth_percent": 0, "nitrogen": 0}, "nominal_atomic_percent": {"Al": 20.54, "B": 15.12, "O": 61.24, "P": 3.1}, "method": "One cell of this glass, which learned potentials quenched from the melt and DFT then relaxed. One cell's values scatter about the glass's. Springs kept the hot anions from pairing. So fast a quench leaves more disorder than a real glass has, and the composition may really crystallise or unmix. VASP then calculated the cells in r²SCAN+rVV10 at one k-point, without spin. A cell counts as relaxed if no force is over 0.15 eV/Å. A learned potential proposes how the ions follow a strain or a field, and directions in which it slides are pinned. That can leave one cell's modulus a fifth too high. The moduli are Voigt's averages, an upper bound. Neighbours are counted within 1.32 times the cation's usual distance to its three nearest anions, and their means are over the cations. The mean bond length averages each kind of bond's median. The formation energy is from the elements' crystals and molecules, whose runs had their own cutoff and k-meshes, with no correction. The electrons' responses are plain r²SCAN's. The spectrum is of independent electrons on a finer mesh, with the empty bands raised by HSE06's shift. Tauc's line is fitted where α is 30,000 to 200,000 per cm, and no gap is given where it ends well below the cells' lowest transitions. The index is at 633 nm, from ε∞ in a finite field, with that spectrum's dispersion.", "check_against_measurements": {"summary": "Against measurements on dense films and bulk glasses of oxides and oxynitrides, this method's mean error, and its root-mean-square error in a change, were: density 1% low and 5% (45 cases); Young's modulus 18% low and 21% (29 cases); index 1% high and 3% (34 cases); dielectric constant κ 3% low and 37% (76 cases); Tauc gap 13% low and 23% (31 cases, and 1 with no value). Over amorphous materials of all sorts, they were 1% high and 2% for 50 bond lengths, and 1% high and 13% for 53 coordination numbers. No formation energy or thermal conductivity was compared.", "properties": {"density": {"bar": "met", "least_change_taken_as_resolved": "12%"}, "Young's modulus": {"bar": "missed, with an error in a change of 21% (23% among films), against a bar of 11% and 64% for predicting no change", "least_change_taken_as_resolved": "26%"}, "refractive index": {"bar": "missed, with an error in a change of 4.1% among films, against a bar of 3.5% and 19% for predicting no change", "least_change_taken_as_resolved": "7%"}, "dielectric constant κ": {"bar": "missed, with an error in a change of 37% (45% among films), against a bar of 15% and 90% for predicting no change", "least_change_taken_as_resolved": "57%"}, "Tauc gap": {"bar": "missed, with an error in a change of 23%, against a bar of 9% and 39% for predicting no change", "least_change_taken_as_resolved": "26%"}, "mean bond length": {"bar": "missed, with an error in a change of 2.7% among films, against a bar of 2% and 22% for predicting no change", "least_change_taken_as_resolved": "4%"}, "mean coordination number": {"bar": "missed, with an error in a change of 13% (15% among films), against a bar of 10% and 69% for predicting no change", "least_change_taken_as_resolved": "17%"}}}, "atoms_in_the_cell": {"Al": 20, "B": 15, "O": 60, "P": 3}, "density_g_per_cm3": 2.659, "youngs_modulus_gpa": 110.002, "mean_coordination": 4.0, "mean_bond_length_angstrom": 1.665, "formation_energy_ev_per_atom": -2.857, "static_dielectric_constant": 6.273, "refractive_index": 1.582, "tauc_gap_ev": 6.715, "bulk_modulus_gpa": 74.128, "shear_modulus_gpa": 43.907, "electronic_dielectric_constant": 2.474, "hse06_gap_between_levels_at_gamma_ev": 6.146, "failures": [], "structure_from_the_learned_potential": {"cubic_cell_side_angstrom": 10.33, "positions_angstrom": {"Al": [[3.403, 4.546, 3.999], [3.937, 7.033, 2.894], [6.996, 5.416, 6.807], [2.518, 9.989, 3.32], [0.343, 3.678, 3.999], [2.144, 8.388, 6.506], [9.91, 4.392, 9.634], [10.22, 7.532, 9.787], [6.261, 1.058, 1.057], [8.992, 0.94, 7.868], [4.074, 4.255, 7.379], [4.947, 9.298, 4.848], [9.409, 8.935, 2.49], [4.422, 6.844, 5.871], [6.506, 3.682, 9.658], [7.803, 10.173, 5.069], [7.427, 8.201, 8.638], [9.051, 8.225, 6.652], [7.771, 2.439, 3.183], [1.953, 4.851, 1.505]], "B": [[0.685, 8.219, 4.68], [1.459, 1.812, 8.091], [1.606, 10.036, 8.902], [7.481, 2.515, 6.126], [1.191, 7.669, 2.054], [8.188, 4.951, 4.142], [2.083, 3.178, 6.176], [10.172, 0.994, 3.533], [5.932, 10.256, 7.369], [0.875, 9.648, 0.956], [8.479, 1.919, 0.083], [4.577, 4.593, 1.313], [7.713, 6.05, 9.489], [7.151, 7.306, 4.925], [5.327, 1.894, 8.574]], "O": [[7.644, 7.108, 7.182], [4.274, 0.683, 4.606], [3.908, 8.484, 6.259], [8.461, 3.254, 9.934], [1.148, 0.803, 3.547], [1.099, 9.314, 9.964], [3.015, 4.984, 8.559], [3.404, 4.227, 0.764], [1.618, 9.453, 7.713], [2.202, 6.618, 6.987], [7.449, 5.95, 4.926], [7.489, 4.131, 3.337], [6.37, 9.584, 3.539], [5.951, 1.831, 9.835], [6.989, 7.101, 9.871], [5.532, 7.528, 2.153], [3.531, 0.94, 2.327], [5.201, 3.247, 8.299], [1.422, 6.777, 9.345], [5.793, 4.328, 0.752], [9.071, 5.979, 9.744], [1.746, 9.043, 4.847], [6.5, 9.593, 8.38], [7.871, 8.279, 2.076], [7.882, 1.762, 1.371], [0.155, 1.835, 7.818], [0.218, 7.75, 5.874], [8.104, 8.283, 4.966], [1.805, 9.062, 1.867], [6.2, 9.984, 6.045], [9.64, 2.293, 3.381], [7.542, 1.733, 4.917], [7.164, 5.031, 8.676], [3.514, 6.255, 4.514], [4.185, 2.999, 3.775], [0.031, 7.605, 1.218], [9.232, 8.379, 8.571], [7.631, 1.889, 7.32], [5.178, 5.565, 6.815], [2.376, 2.577, 7.392], [3.16, 4.019, 5.843], [9.52, 4.944, 4.287], [8.703, 0.88, 9.629], [1.978, 1.005, 9.094], [0.581, 4.318, 0.654], [5.02, 0.939, 7.695], [0.542, 4.85, 8.099], [1.804, 4.282, 3.2], [0.997, 3.029, 5.467], [0.274, 7.874, 3.414], [5.817, 7.583, 4.997], [3.81, 8.738, 3.506], [6.078, 9.69, 1.047], [10.084, 10.179, 1.403], [9.171, 10.302, 3.748], [8.877, 10.015, 6.581], [4.414, 5.272, 2.549], [5.882, 1.686, 2.697], [7.283, 3.837, 6.103], [2.198, 6.693, 2.044]], "P": [[1.769, 5.791, 8.229], [4.434, 1.589, 3.369], [6.42, 8.738, 2.212]]}}, "structure_relaxed_by_dft": {"cubic_cell_side_angstrom": 10.31, "positions_angstrom": {"Al": [[3.389, 4.542, 3.999], [3.934, 7.018, 2.88], [6.974, 5.408, 6.795], [2.516, 9.967, 3.327], [0.343, 3.668, 3.991], [2.144, 8.381, 6.499], [9.891, 4.368, 9.596], [10.196, 7.518, 9.768], [6.229, 1.064, 1.055], [8.979, 0.943, 7.855], [4.058, 4.251, 7.375], [4.942, 9.28, 4.834], [9.393, 8.907, 2.487], [4.405, 6.837, 5.863], [6.507, 3.661, 9.629], [7.792, 10.155, 5.055], [7.402, 8.192, 8.637], [9.032, 8.218, 6.647], [7.751, 2.431, 3.168], [1.95, 4.83, 1.498]], "B": [[0.687, 8.184, 4.678], [1.469, 1.827, 8.106], [1.62, 10.025, 8.892], [7.466, 2.51, 6.116], [1.187, 7.644, 2.051], [8.172, 4.943, 4.119], [2.073, 3.18, 6.17], [10.161, 0.99, 3.53], [5.902, 10.236, 7.344], [0.883, 9.645, 0.961], [8.47, 1.896, 0.084], [4.577, 4.567, 1.309], [7.698, 6.028, 9.477], [7.139, 7.297, 4.918], [5.298, 1.886, 8.548]], "O": [[7.626, 7.099, 7.174], [4.259, 0.679, 4.594], [3.906, 8.482, 6.247], [8.446, 3.233, 9.906], [1.16, 0.81, 3.559], [1.104, 9.304, 9.949], [3.019, 4.994, 8.563], [3.4, 4.181, 0.766], [1.623, 9.458, 7.696], [2.213, 6.613, 6.977], [7.437, 5.942, 4.908], [7.471, 4.124, 3.313], [6.356, 9.563, 3.524], [5.927, 1.817, 9.809], [6.969, 7.079, 9.858], [5.519, 7.512, 2.136], [3.524, 0.929, 2.315], [5.191, 3.242, 8.272], [1.417, 6.78, 9.321], [5.796, 4.31, 0.747], [9.059, 5.959, 9.721], [1.75, 9.013, 4.833], [6.468, 9.568, 8.356], [7.854, 8.278, 2.051], [7.861, 1.749, 1.372], [0.158, 1.847, 7.843], [0.222, 7.732, 5.884], [8.095, 8.273, 4.957], [1.802, 9.047, 1.877], [6.19, 9.975, 6.018], [9.623, 2.288, 3.364], [7.53, 1.728, 4.902], [7.152, 5.015, 8.65], [3.503, 6.252, 4.503], [4.152, 2.987, 3.772], [0.024, 7.591, 1.215], [9.206, 8.368, 8.565], [7.606, 1.879, 7.312], [5.161, 5.562, 6.805], [2.384, 2.593, 7.395], [3.148, 4.026, 5.831], [9.507, 4.936, 4.268], [8.682, 0.852, 9.609], [1.999, 1.017, 9.102], [0.587, 4.3, 0.634], [4.98, 0.934, 7.667], [0.555, 4.845, 8.076], [1.797, 4.273, 3.193], [0.984, 3.018, 5.463], [0.274, 7.835, 3.411], [5.804, 7.571, 4.988], [3.81, 8.719, 3.495], [6.054, 9.675, 1.035], [10.068, 10.168, 1.409], [9.161, 10.275, 3.744], [8.865, 10.006, 6.568], [4.401, 5.254, 2.544], [5.86, 1.694, 2.694], [7.284, 3.835, 6.092], [2.204, 6.673, 2.021]], "P": [[1.776, 5.791, 8.218], [4.414, 1.587, 3.361], [6.403, 8.724, 2.195]]}}, "run_times": ["melt and quench on the learned potential PET-MAD-S 1.6 (with VASP's single points, to correct its pressure), 6 runs (98 atoms): 5,351 to 5,661 s each on 4 vCPUs (AMD EPYC).", "r²SCAN+rVV10 relaxation in VASP, 6 runs (98 atoms): 253 to 422 s each on 16 vCPUs (AMD EPYC).", "r²SCAN response to a field in VASP, 4 runs (98 atoms): 511 to 897 s each on 16 vCPUs (AMD EPYC, Intel Xeon).", "r²SCAN+rVV10 force constants in VASP, 4 runs (98 atoms): 330 to 657 s each on 16 vCPUs (AMD EPYC, Intel Xeon).", "r²SCAN+rVV10 elastic constants in VASP, 6 runs (98 atoms): 640 to 855 s each on 16 vCPUs (AMD EPYC).", "HSE06 levels in VASP, 4 runs (98 atoms): 86 to 117 s each on 16 vCPUs (AMD EPYC, Intel Xeon).", "r²SCAN optical spectrum in VASP, 4 runs (98 atoms): 209 to 482 s each on 16 vCPUs (AMD EPYC)."]}